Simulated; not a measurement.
{"series": "Core levels after adsorption of Hf(NEtMe)4 on monoclinic ZrO₂(-111)", "what_changes": "how the surface is ended", "about": "These values are gathered from the members' own records, and the series may have further members that aren't given here. A pair of members is compared in the methods that have both. The methods disagree on it if two put it in opposite orders, each by more than any stated margin, and it's otherwise too close to tell if one is within that margin. Signs are counted likewise. A percentage is null where the mean size is within the margin. Agreement between methods doesn't show that they're right.", "quantities": [{"quantity": "Hf 4f7/2 binding energy from the clean face's vacuum level, in eV", "methods_and_checks": ["Plane-wave PAW DFT in VASP 6.6.1, as the difference of total energies with and without a core hole, corrected on a surface for the hole's periodic images. Each functional takes the same structure, which r²SCAN+rVV10 in our DFT code relaxed, mostly from a learned potential's proposal. Each element's binding energies are tied to one measured line, so the functionals' agreement on their size shows little, and it's their changes between members that test them. The runs have a frozen core, and on our test molecules r²SCAN's 2p shifts of Al, Si, P and S were on average 6 to 7% larger than all-electron PySCF's, by up to 0.6 eV, and some metals' were off by as large a share or more. A small shift whose initial- and final-state parts nearly cancel can be off by a larger one. A member with unlike atoms of an element gives the sort that its note names. Unless the quantity names an element, that atom can be of another element from one member to the next, as the one that binds comes first. Outside metals each face has its own zero, its vacuum level, so a change of binding energy between faces includes that of their potentials, and spectra wouldn't show it as it stands. Members can differ in their site and coverage, and their own records have the known errors."], "members": [{"member": "bare monoclinic ZrO₂(-111)", "note": "4f7/2 of Hf in Hf(NEtMe)4, bonded to 4 N, and to 2 O of the surface; its sort is unchecked against measurements", "r²SCAN": 20.49, "HSE06": 20.46, "PBEsol": 20.19}, {"member": "hydroxylated monoclinic ZrO₂(-111), with 4.5 bridging OH per nm²", "note": "4f7/2 of Hf in Hf(NEtMe)4, bonded to 4 N, and to 2 O of the surface; its own record has a doubt; its sort is unchecked against measurements", "r²SCAN": 20.26, "HSE06": 20.27, "PBEsol": 19.95}], "agreement": {"margin": 0.1, "all methods": {"on_each_member's_sign": {"agree": 2, "disagree": 0}, "on_each_pair's_order": {"agree": 1, "disagree": 0}}, "HSE06 against r²SCAN": {"on_each_member's_sign": {"agree": 2, "disagree": 0}, "on_each_pair's_order": {"agree": 1, "disagree": 0}, "mean_difference": -0.01, "mean_absolute_difference_as_percent_of_the_mean_size": 0.1, "mean_absolute_difference_in_changes_between_members_as_percent_of_their_mean_size": 17.4}, "PBEsol against r²SCAN": {"on_each_member's_sign": {"agree": 2, "disagree": 0}, "on_each_pair's_order": {"agree": 1, "disagree": 0}, "mean_difference": -0.305, "mean_absolute_difference_as_percent_of_the_mean_size": 1.5, "mean_absolute_difference_in_changes_between_members_as_percent_of_their_mean_size": 4.3}}}, {"quantity": "shift from free Hf(NEtMe)4's Hf bonded to 4 N, in eV", "methods_and_checks": ["Plane-wave PAW DFT in VASP 6.6.1, as the difference of total energies with and without a core hole, corrected on a surface for the hole's periodic images. Each functional takes the same structure, which r²SCAN+rVV10 in our DFT code relaxed, mostly from a learned potential's proposal. Each element's binding energies are tied to one measured line, so the functionals' agreement on their size shows little, and it's their changes between members that test them. The runs have a frozen core, and on our test molecules r²SCAN's 2p shifts of Al, Si, P and S were on average 6 to 7% larger than all-electron PySCF's, by up to 0.6 eV, and some metals' were off by as large a share or more. A small shift whose initial- and final-state parts nearly cancel can be off by a larger one. A member with unlike atoms of an element gives the sort that its note names. Unless the quantity names an element, that atom can be of another element from one member to the next, as the one that binds comes first. Outside metals each face has its own zero, its vacuum level, so a change of binding energy between faces includes that of their potentials, and spectra wouldn't show it as it stands. Members can differ in their site and coverage, and their own records have the known errors."], "members": [{"member": "bare monoclinic ZrO₂(-111)", "note": "4f7/2 of Hf in Hf(NEtMe)4, bonded to 4 N, and to 2 O of the surface; counted from free Hf(NEtMe)4's Hf bonded to 4 N; its sort is unchecked against measurements", "r²SCAN": 0.35, "HSE06": 0.33, "PBEsol": 0.32}, {"member": "hydroxylated monoclinic ZrO₂(-111), with 4.5 bridging OH per nm²", "note": "4f7/2 of Hf in Hf(NEtMe)4, bonded to 4 N, and to 2 O of the surface; counted from free Hf(NEtMe)4's Hf bonded to 4 N; its own record has a doubt; its sort is unchecked against measurements", "r²SCAN": 0.13, "HSE06": 0.14, "PBEsol": 0.09}], "agreement": {"margin": 0.1, "all methods": {"on_each_member's_sign": {"agree": 1, "disagree": 0, "too_close_to_tell": 1}, "on_each_pair's_order": {"agree": 1, "disagree": 0}}, "HSE06 against r²SCAN": {"on_each_member's_sign": {"agree": 2, "disagree": 0}, "on_each_pair's_order": {"agree": 1, "disagree": 0}, "mean_difference": -0.005, "mean_absolute_difference_as_percent_of_the_mean_size": 6.2, "mean_absolute_difference_in_changes_between_members_as_percent_of_their_mean_size": 13.6}, "PBEsol against r²SCAN": {"on_each_member's_sign": {"agree": 1, "disagree": 0, "too_close_to_tell": 1}, "on_each_pair's_order": {"agree": 1, "disagree": 0}, "mean_difference": -0.035, "mean_absolute_difference_as_percent_of_the_mean_size": 14.6, "mean_absolute_difference_in_changes_between_members_as_percent_of_their_mean_size": 4.5}}}, {"quantity": "N 1s binding energy from the clean face's vacuum level, in eV", "methods_and_checks": ["Plane-wave PAW DFT in VASP 6.6.1, as the difference of total energies with and without a core hole, corrected on a surface for the hole's periodic images. Each functional takes the same structure, which r²SCAN+rVV10 in our DFT code relaxed, mostly from a learned potential's proposal. Each element's binding energies are tied to one measured line, so the functionals' agreement on their size shows little, and it's their changes between members that test them. The runs have a frozen core, and on our test molecules r²SCAN's 2p shifts of Al, Si, P and S were on average 6 to 7% larger than all-electron PySCF's, by up to 0.6 eV, and some metals' were off by as large a share or more. A small shift whose initial- and final-state parts nearly cancel can be off by a larger one. A member with unlike atoms of an element gives the sort that its note names. Unless the quantity names an element, that atom can be of another element from one member to the next, as the one that binds comes first. Outside metals each face has its own zero, its vacuum level, so a change of binding energy between faces includes that of their potentials, and spectra wouldn't show it as it stands. Members can differ in their site and coverage, and their own records have the known errors."], "members": [{"member": "bare monoclinic ZrO₂(-111)", "note": "1s of N in Hf(NEtMe)4, bonded to 2 C and Hf, and to Zr of the surface; its sort is unchecked against measurements", "r²SCAN": 402.51, "HSE06": 402.59, "PBEsol": 402.7}, {"member": "hydroxylated monoclinic ZrO₂(-111), with 4.5 bridging OH per nm²", "note": "1s of N in Hf(NEtMe)4, bonded to 2 C and Hf, and to Zr of the surface; its own record has a doubt; its sort is unchecked against measurements", "r²SCAN": 402.15, "HSE06": 402.23, "PBEsol": 402.34}], "agreement": {"margin": 0.1, "all methods": {"on_each_member's_sign": {"agree": 2, "disagree": 0}, "on_each_pair's_order": {"agree": 1, "disagree": 0}}, "HSE06 against r²SCAN": {"on_each_member's_sign": {"agree": 2, "disagree": 0}, "on_each_pair's_order": {"agree": 1, "disagree": 0}, "mean_difference": 0.08, "mean_absolute_difference_as_percent_of_the_mean_size": 0.0, "mean_absolute_difference_in_changes_between_members_as_percent_of_their_mean_size": 0.0}, "PBEsol against r²SCAN": {"on_each_member's_sign": {"agree": 2, "disagree": 0}, "on_each_pair's_order": {"agree": 1, "disagree": 0}, "mean_difference": 0.19, "mean_absolute_difference_as_percent_of_the_mean_size": 0.0, "mean_absolute_difference_in_changes_between_members_as_percent_of_their_mean_size": 0.0}}}, {"quantity": "shift from free Hf(NEtMe)4's N bonded to 2 C and Hf, in eV", "methods_and_checks": ["Plane-wave PAW DFT in VASP 6.6.1, as the difference of total energies with and without a core hole, corrected on a surface for the hole's periodic images. Each functional takes the same structure, which r²SCAN+rVV10 in our DFT code relaxed, mostly from a learned potential's proposal. Each element's binding energies are tied to one measured line, so the functionals' agreement on their size shows little, and it's their changes between members that test them. The runs have a frozen core, and on our test molecules r²SCAN's 2p shifts of Al, Si, P and S were on average 6 to 7% larger than all-electron PySCF's, by up to 0.6 eV, and some metals' were off by as large a share or more. A small shift whose initial- and final-state parts nearly cancel can be off by a larger one. A member with unlike atoms of an element gives the sort that its note names. Unless the quantity names an element, that atom can be of another element from one member to the next, as the one that binds comes first. Outside metals each face has its own zero, its vacuum level, so a change of binding energy between faces includes that of their potentials, and spectra wouldn't show it as it stands. Members can differ in their site and coverage, and their own records have the known errors."], "members": [{"member": "bare monoclinic ZrO₂(-111)", "note": "1s of N in Hf(NEtMe)4, bonded to 2 C and Hf, and to Zr of the surface; counted from free Hf(NEtMe)4's N bonded to 2 C and Hf; its sort is unchecked against measurements", "r²SCAN": -0.22, "HSE06": -0.21, "PBEsol": -0.22}, {"member": "hydroxylated monoclinic ZrO₂(-111), with 4.5 bridging OH per nm²", "note": "1s of N in Hf(NEtMe)4, bonded to 2 C and Hf, and to Zr of the surface; counted from free Hf(NEtMe)4's N bonded to 2 C and Hf; its own record has a doubt; its sort is unchecked against measurements", "r²SCAN": -0.62, "HSE06": -0.6, "PBEsol": -0.61}], "agreement": {"margin": 0.1, "all methods": {"on_each_member's_sign": {"agree": 2, "disagree": 0}, "on_each_pair's_order": {"agree": 1, "disagree": 0}}, "HSE06 against r²SCAN": {"on_each_member's_sign": {"agree": 2, "disagree": 0}, "on_each_pair's_order": {"agree": 1, "disagree": 0}, "mean_difference": 0.015, "mean_absolute_difference_as_percent_of_the_mean_size": 3.6, "mean_absolute_difference_in_changes_between_members_as_percent_of_their_mean_size": 2.5}, "PBEsol against r²SCAN": {"on_each_member's_sign": {"agree": 2, "disagree": 0}, "on_each_pair's_order": {"agree": 1, "disagree": 0}, "mean_difference": 0.005, "mean_absolute_difference_as_percent_of_the_mean_size": 1.2, "mean_absolute_difference_in_changes_between_members_as_percent_of_their_mean_size": 2.5}}}, {"quantity": "C 1s binding energy from the clean face's vacuum level, in eV", "methods_and_checks": ["Plane-wave PAW DFT in VASP 6.6.1, as the difference of total energies with and without a core hole, corrected on a surface for the hole's periodic images. Each functional takes the same structure, which r²SCAN+rVV10 in our DFT code relaxed, mostly from a learned potential's proposal. Each element's binding energies are tied to one measured line, so the functionals' agreement on their size shows little, and it's their changes between members that test them. The runs have a frozen core, and on our test molecules r²SCAN's 2p shifts of Al, Si, P and S were on average 6 to 7% larger than all-electron PySCF's, by up to 0.6 eV, and some metals' were off by as large a share or more. A small shift whose initial- and final-state parts nearly cancel can be off by a larger one. A member with unlike atoms of an element gives the sort that its note names. Unless the quantity names an element, that atom can be of another element from one member to the next, as the one that binds comes first. Outside metals each face has its own zero, its vacuum level, so a change of binding energy between faces includes that of their potentials, and spectra wouldn't show it as it stands. Members can differ in their site and coverage, and their own records have the known errors."], "members": [{"member": "bare monoclinic ZrO₂(-111)", "note": "1s of C in Hf(NEtMe)4, bonded to 2 H, N and C, and to Zr of the surface; its sort is unchecked against measurements", "r²SCAN": 290.72, "HSE06": 290.79, "PBEsol": 290.68}, {"member": "hydroxylated monoclinic ZrO₂(-111), with 4.5 bridging OH per nm²", "note": "1s of C in Hf(NEtMe)4, bonded to 3 H and N; its own record has a doubt; its sort is unchecked against measurements", "r²SCAN": 289.58, "HSE06": 289.6, "PBEsol": 289.56}]}, {"quantity": "shift from free Hf(NEtMe)4's C bonded to 2 H, N and C, in eV", "methods_and_checks": ["Plane-wave PAW DFT in VASP 6.6.1, as the difference of total energies with and without a core hole, corrected on a surface for the hole's periodic images. Each functional takes the same structure, which r²SCAN+rVV10 in our DFT code relaxed, mostly from a learned potential's proposal. Each element's binding energies are tied to one measured line, so the functionals' agreement on their size shows little, and it's their changes between members that test them. The runs have a frozen core, and on our test molecules r²SCAN's 2p shifts of Al, Si, P and S were on average 6 to 7% larger than all-electron PySCF's, by up to 0.6 eV, and some metals' were off by as large a share or more. A small shift whose initial- and final-state parts nearly cancel can be off by a larger one. A member with unlike atoms of an element gives the sort that its note names. Unless the quantity names an element, that atom can be of another element from one member to the next, as the one that binds comes first. Outside metals each face has its own zero, its vacuum level, so a change of binding energy between faces includes that of their potentials, and spectra wouldn't show it as it stands. Members can differ in their site and coverage, and their own records have the known errors."], "members": [{"member": "bare monoclinic ZrO₂(-111)", "note": "1s of C in Hf(NEtMe)4, bonded to 2 H, N and C, and to Zr of the surface; counted from free Hf(NEtMe)4's C bonded to 2 H, N and C; its sort is unchecked against measurements", "r²SCAN": -0.11, "HSE06": -0.07, "PBEsol": -0.16}, {"member": "hydroxylated monoclinic ZrO₂(-111), with 4.5 bridging OH per nm²", "note": "1s of C in Hf(NEtMe)4, bonded to 2 H, N and C; counted from free Hf(NEtMe)4's C bonded to 2 H, N and C; its own record has a doubt; its sort is unchecked against measurements", "r²SCAN": -1.17, "HSE06": -1.17, "PBEsol": -1.15}], "agreement": {"margin": 0.1, "all methods": {"on_each_member's_sign": {"agree": 1, "disagree": 0, "too_close_to_tell": 1}, "on_each_pair's_order": {"agree": 1, "disagree": 0}}, "HSE06 against r²SCAN": {"on_each_member's_sign": {"agree": 1, "disagree": 0, "too_close_to_tell": 1}, "on_each_pair's_order": {"agree": 1, "disagree": 0}, "mean_difference": 0.02, "mean_absolute_difference_as_percent_of_the_mean_size": 3.1, "mean_absolute_difference_in_changes_between_members_as_percent_of_their_mean_size": 3.8}, "PBEsol against r²SCAN": {"on_each_member's_sign": {"agree": 2, "disagree": 0}, "on_each_pair's_order": {"agree": 1, "disagree": 0}, "mean_difference": -0.015, "mean_absolute_difference_as_percent_of_the_mean_size": 5.5, "mean_absolute_difference_in_changes_between_members_as_percent_of_their_mean_size": 6.6}}}, {"quantity": "shift from free Hf(NEtMe)4's C bonded to 3 H and N, in eV", "methods_and_checks": ["Plane-wave PAW DFT in VASP 6.6.1, as the difference of total energies with and without a core hole, corrected on a surface for the hole's periodic images. Each functional takes the same structure, which r²SCAN+rVV10 in our DFT code relaxed, mostly from a learned potential's proposal. Each element's binding energies are tied to one measured line, so the functionals' agreement on their size shows little, and it's their changes between members that test them. The runs have a frozen core, and on our test molecules r²SCAN's 2p shifts of Al, Si, P and S were on average 6 to 7% larger than all-electron PySCF's, by up to 0.6 eV, and some metals' were off by as large a share or more. A small shift whose initial- and final-state parts nearly cancel can be off by a larger one. A member with unlike atoms of an element gives the sort that its note names. Unless the quantity names an element, that atom can be of another element from one member to the next, as the one that binds comes first. Outside metals each face has its own zero, its vacuum level, so a change of binding energy between faces includes that of their potentials, and spectra wouldn't show it as it stands. Members can differ in their site and coverage, and their own records have the known errors."], "members": [{"member": "bare monoclinic ZrO₂(-111)", "note": "1s of C in Hf(NEtMe)4, bonded to 3 H and N; counted from free Hf(NEtMe)4's C bonded to 3 H and N (the mean of 4 such atoms, at 290.79 eV in r²SCAN, which lie from 290.73 to 290.92); its sort is unchecked against measurements", "r²SCAN": -0.81, "HSE06": -0.82, "PBEsol": -0.81}, {"member": "hydroxylated monoclinic ZrO₂(-111), with 4.5 bridging OH per nm²", "note": "1s of C in Hf(NEtMe)4, bonded to 3 H and N; counted from free Hf(NEtMe)4's C bonded to 3 H and N (the mean of 4 such atoms, at 290.79 eV in r²SCAN, which lie from 290.73 to 290.92); its own record has a doubt; its sort is unchecked against measurements", "r²SCAN": -1.21, "HSE06": -1.21, "PBEsol": -1.2}], "agreement": {"margin": 0.1, "all methods": {"on_each_member's_sign": {"agree": 2, "disagree": 0}, "on_each_pair's_order": {"agree": 1, "disagree": 0}}, "HSE06 against r²SCAN": {"on_each_member's_sign": {"agree": 2, "disagree": 0}, "on_each_pair's_order": {"agree": 1, "disagree": 0}, "mean_difference": -0.005, "mean_absolute_difference_as_percent_of_the_mean_size": 0.5, "mean_absolute_difference_in_changes_between_members_as_percent_of_their_mean_size": 2.5}, "PBEsol against r²SCAN": {"on_each_member's_sign": {"agree": 2, "disagree": 0}, "on_each_pair's_order": {"agree": 1, "disagree": 0}, "mean_difference": 0.005, "mean_absolute_difference_as_percent_of_the_mean_size": 0.5, "mean_absolute_difference_in_changes_between_members_as_percent_of_their_mean_size": 2.5}}}, {"quantity": "shift from free Hf(NEtMe)4's C bonded to 3 H and C, in eV", "methods_and_checks": ["Plane-wave PAW DFT in VASP 6.6.1, as the difference of total energies with and without a core hole, corrected on a surface for the hole's periodic images. Each functional takes the same structure, which r²SCAN+rVV10 in our DFT code relaxed, mostly from a learned potential's proposal. Each element's binding energies are tied to one measured line, so the functionals' agreement on their size shows little, and it's their changes between members that test them. The runs have a frozen core, and on our test molecules r²SCAN's 2p shifts of Al, Si, P and S were on average 6 to 7% larger than all-electron PySCF's, by up to 0.6 eV, and some metals' were off by as large a share or more. A small shift whose initial- and final-state parts nearly cancel can be off by a larger one. A member with unlike atoms of an element gives the sort that its note names. Unless the quantity names an element, that atom can be of another element from one member to the next, as the one that binds comes first. Outside metals each face has its own zero, its vacuum level, so a change of binding energy between faces includes that of their potentials, and spectra wouldn't show it as it stands. Members can differ in their site and coverage, and their own records have the known errors."], "members": [{"member": "bare monoclinic ZrO₂(-111)", "note": "1s of C in Hf(NEtMe)4, bonded to 3 H and C; counted from free Hf(NEtMe)4's C bonded to 3 H and C; its sort is unchecked against measurements", "r²SCAN": -0.35, "HSE06": -0.36, "PBEsol": -0.3}, {"member": "hydroxylated monoclinic ZrO₂(-111), with 4.5 bridging OH per nm²", "note": "1s of C in Hf(NEtMe)4, bonded to 3 H and C; counted from free Hf(NEtMe)4's C bonded to 3 H and C; its own record has a doubt; its sort is unchecked against measurements", "r²SCAN": -0.73, "HSE06": -0.73, "PBEsol": -0.69}], "agreement": {"margin": 0.1, "all methods": {"on_each_member's_sign": {"agree": 2, "disagree": 0}, "on_each_pair's_order": {"agree": 1, "disagree": 0}}, "HSE06 against r²SCAN": {"on_each_member's_sign": {"agree": 2, "disagree": 0}, "on_each_pair's_order": {"agree": 1, "disagree": 0}, "mean_difference": -0.005, "mean_absolute_difference_as_percent_of_the_mean_size": 0.9, "mean_absolute_difference_in_changes_between_members_as_percent_of_their_mean_size": 2.6}, "PBEsol against r²SCAN": {"on_each_member's_sign": {"agree": 2, "disagree": 0}, "on_each_pair's_order": {"agree": 1, "disagree": 0}, "mean_difference": 0.045, "mean_absolute_difference_as_percent_of_the_mean_size": 8.3, "mean_absolute_difference_in_changes_between_members_as_percent_of_their_mean_size": 2.6}}}, {"quantity": "shift from the substrate's own line, of a surface atom that the species has changed, in eV", "methods_and_checks": ["Plane-wave PAW DFT in VASP 6.6.1, as the difference of total energies with and without a core hole, corrected on a surface for the hole's periodic images. Each functional takes the same structure, which r²SCAN+rVV10 in our DFT code relaxed, mostly from a learned potential's proposal. Each element's binding energies are tied to one measured line, so the functionals' agreement on their size shows little, and it's their changes between members that test them. The runs have a frozen core, and on our test molecules r²SCAN's 2p shifts of Al, Si, P and S were on average 6 to 7% larger than all-electron PySCF's, by up to 0.6 eV, and some metals' were off by as large a share or more. A small shift whose initial- and final-state parts nearly cancel can be off by a larger one. A member with unlike atoms of an element gives the sort that its note names. Unless the quantity names an element, that atom can be of another element from one member to the next, as the one that binds comes first. Outside metals each face has its own zero, its vacuum level, so a change of binding energy between faces includes that of their potentials, and spectra wouldn't show it as it stands. Members can differ in their site and coverage, and their own records have the known errors."], "members": [{"member": "bare monoclinic ZrO₂(-111)", "note": "3d5/2 of surface Zr bonded to 6 O, and to N of the species; its sort is unchecked against measurements", "r²SCAN": -0.3, "HSE06": -0.3, "PBEsol": -0.31}, {"member": "hydroxylated monoclinic ZrO₂(-111), with 4.5 bridging OH per nm²", "note": "3d5/2 of surface Zr bonded to 6 O, and to N of the species; its own record has a doubt; its sort is unchecked against measurements", "r²SCAN": -0.02, "HSE06": 0.02, "PBEsol": -0.02}], "agreement": {"margin": 0.1, "all methods": {"on_each_member's_sign": {"agree": 1, "disagree": 0, "too_close_to_tell": 1}, "on_each_pair's_order": {"agree": 1, "disagree": 0}}, "HSE06 against r²SCAN": {"on_each_member's_sign": {"agree": 1, "disagree": 0, "too_close_to_tell": 1}, "on_each_pair's_order": {"agree": 1, "disagree": 0}, "mean_difference": 0.02, "mean_absolute_difference_as_percent_of_the_mean_size": 12.5, "mean_absolute_difference_in_changes_between_members_as_percent_of_their_mean_size": 14.3}, "PBEsol against r²SCAN": {"on_each_member's_sign": {"agree": 1, "disagree": 0, "too_close_to_tell": 1}, "on_each_pair's_order": {"agree": 1, "disagree": 0}, "mean_difference": -0.005, "mean_absolute_difference_as_percent_of_the_mean_size": 3.1, "mean_absolute_difference_in_changes_between_members_as_percent_of_their_mean_size": 3.6}}}]}